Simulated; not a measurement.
{"formula": "Rb2AcNpO6", "space_group": "Fm-3m", "property": "relaxed structure and formation energy", "method": {"name": "r²SCAN", "program": "dft", "known_error": "On compounds of Pa to Cm in our tests, with or without rVV10, it missed over 50 measured formation enthalpies by 0.07 to 0.08 eV per atom and 147 volumes by 2.2% on average."}, "notes": ["A learned potential took the relaxation's first steps, and DFT finished it. No distortion of lower symmetry was looked for, except any that an order of spins or orbitals brings, so the crystal may be unstable against one.", "The values with spin–orbit coupling rest on a further run, with no atom moved. All the others leave it out. With Pa to Cm we haven't tested the coupling's effect on the formation energy against measurement, and it can differ much between functionals and between programs.", "The hull is built from a list of measured and predicted phases of these elements, in the same method. Most of those were relaxed by a learned potential and then loosely by DFT, which in a few left the potential's cell as it was.", "In our tests the cohesive energies of Th to Cm missed by up to 1 eV per atom.", "The formation energy is relative to bcc Rb, fcc Ac, α-Np and O₂ molecules.", "Our list of phases has no other structure of this formula, so none was compared.", "Actinium and neptunium have no stable isotopes, so this crystal is radioactive.", "Where empty 5f levels set the gap, that in r²SCAN can be far narrower than a hybrid functional's, and we haven't tested it against measurement.", "With spin–orbit coupling a gap in r²SCAN is usually too narrow, so it needn't be nearer the real one than the gap without."], "structure": {"cell": {"a": 8.987}, "sites": [["Rb", "8c", 0.25, 0.25, 0.25], ["Ac", "4a", 0, 0, 0], ["Np", "4b", 0.5, 0.5, 0.5], ["O", "24e", 0.2752, 0, 0]], "relaxed_in": "r²SCAN", "before_relaxation": {"source": "a calculated one from the Alexandria database", "space_group": "Fm-3m", "cell": {"a": 9.047}, "sites": [["Rb", "8c", 0.25, 0.25, 0.25], ["Ac", "4a", 0, 0, 0], ["Np", "4b", 0.5, 0.5, 0.5], ["O", "24e", 0.2747, 0, 0]]}}, "values": {"formation_energy_eV_per_atom": -2.808, "energy_above_hull_meV_per_atom": 14, "cohesive_energy_eV_per_atom": 5.45, "band_gap_eV": 1.27, "gap_is_direct": true, "least_direct_gap_eV": 1.27, "density_g_per_cm3": 6.69, "volume_Å3_per_atom": 18.14, "magnetic_order": "none", "formation_energy_with_spin_orbit_eV_per_atom": -2.848, "band_gap_with_spin_orbit_eV": 0.79, "least_direct_gap_with_spin_orbit_eV": 0.8, "dimensions_of_bonding": 3, "is_polar": false, "nearest_neighbours_Å": {"Np–O": 2.02, "Ac–O": 2.47, "Rb–O": 3.19}, "neighbours": {"Rb": "12 O at 3.19 Å [RbO₁₂ cuboctahedron]", "Ac": "6 O at 2.47 Å [AcO₆ octahedron]", "Np": "6 O at 2.02 Å [NpO₆ octahedron]", "O": "1 Np at 2.02 Å, 1 Ac at 2.47 Å and 4 Rb at 3.19 Å"}, "shortest_distances_of_other_pairs_Å": {"Rb–Ac": 3.89, "Rb–Np": 3.89}, "lowest_mixture_of_other_formulas": [{"formula": "Rb2NpO4", "space_group": "I4/mmm", "share_of_atoms": 0.7, "formation_energy_eV_per_atom": -2.708, "structure_is_from": "the Materials Project"}, {"formula": "Ac2O2(O2)", "space_group": "C2/m", "share_of_atoms": 0.3, "formation_energy_eV_per_atom": -3.087, "structure_is_by_analogy": true}], "energy_above_that_mixture_meV_per_atom": 14}, "notes_on_the_results": {"notes": ["Through its 6 O, Ac shares corners with 6 Np. Through its 6 O, Np shares corners with 6 Ac. That count leaves out Rb.", "The relaxed crystal is itself among the listed phases, one from Alexandria.", "No moments survive from a start with parallel spins.", "The band gap is direct, at Γ."]}, "run_times": {"relaxation_and_ground_state": ["The learned potential PET-OMat, first guess at the structure, which DFT may not use (10 atoms): 8 s on 4 vCPUs (Intel Xeon).", "r²SCAN single point, 4 runs (10 atoms): from 5 s (3×3×3 k-mesh) to 66 s (4×4×4 k-mesh, spin-polarised) on 4 vCPUs, summing to 91 s.", "r²SCAN relaxation (10 atoms, 4×4×4 k-mesh, 5 steps): 52 s on 4 vCPUs (Intel Xeon).", "r²SCAN single point with band energies, 2 runs (10 atoms, 4×4×4 k-mesh): 6 s (bands at 2 k-points) and 11 s (bands at 32 k-points) on 4 vCPUs (Intel Xeon).", "r²SCAN+SOC single point with band energies (10 atoms, 3×3×3 k-mesh, bands at 6 k-points): 31 s on 4 vCPUs (Intel Xeon).", "r²SCAN+SOC single point with band energies (10 atoms, 3×3×3 k-mesh, with a search for the band edges over many further k-points): 28 s on 16 vCPUs (AMD EPYC).", "Together these used 21 vCPU-minutes."]}}